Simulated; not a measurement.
{"formula": "Na5UO5", "space_group": "C2/m", "property": "altermagnetism and spin splitting", "method": {"name": "r²SCAN+U (U = 1 eV on uranium)", "program": "dft", "known_error": "Its classing of a given order agreed with a second analysis for all 137 antiferromagnets in our tests, so it is as sure as the calculated order and structure."}, "notes": ["The values leave out spin–orbit coupling.", "The remaining notes are on the crystal's structure and ground state.", "The moments on uranium are the spins alone, without the orbital moment, which opposes the spin and is usually as large or larger. The real moments on uranium, and their order, may be quite different, or they may vanish.", "In our tests on UO₂, CeO₂ and CeF₃, the gap in r²SCAN+U was about 1 to 3 eV too narrow (against the measured gaps in Chen and Kaltsoyannis, J. Phys. Chem. C 126, 11426, 2022; Lukens et al., Chemical Science, 2023; and Itoh et al., Journal of Luminescence, 2009).", "With spin–orbit coupling a gap in r²SCAN+U is usually too narrow, so it needn't be nearer the real one than the gap without.", "r²SCAN+U can choose the wrong magnetic order, or give one to a crystal that really has none."], "values": {"is_altermagnet": false, "largest_spin_moment_within_a_sphere_μB": 0.9}, "structure": {"cell": {"a": 10.987, "b": 4.58, "c": 6.575, "beta": 108.68}, "sites": [["Na", "2a", 0, 0, 0], ["Na", "4i", 0.298, 0, 0.167], ["Na", "4i", 0.3189, 0, 0.6436], ["U", "2c", 0, 0, 0.5], ["O", "2d", 0, 0.5, 0.5], ["O", "4i", 0.1386, 0, 0.3371], ["O", "4i", 0.1499, 0, 0.8045]], "relaxed_in": "r²SCAN+U (U = 1 eV on uranium)", "starting_structure": "a calculated one from the Alexandria database"}, "ground_state": {"method": "r²SCAN+U", "program": "dft", "energy_above_hull_meV_per_atom": 0, "magnetic_order": "antiferromagnetic"}, "notes_on_the_results": {"notes": ["In the calculated order, spins are opposed in all of the U–U pairs at 4.58 Å and in half at 5.95 Å. The real crystal's pattern can be another.", "It isn't an altermagnet, since a translation takes one spin's atoms to the other's, which makes the two spins' bands the same at every k-point. None of the orders that were searched is one."]}}